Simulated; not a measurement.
{"formula": "Fe2AsTe3", "space_group": "Pm", "property": "electric field gradients and quadrupole couplings", "method": {"name": "r²SCAN", "program": "dft", "known_error": "In our tests on 74 crystals, none a known magnet or with a U, 83 quadrupole couplings lay typically 10% from the measured ones, but small ones can be far off, and in four salts with nearly degenerate d orbitals Fe's Mössbauer splittings were mostly 1.6 to 3 times too large."}, "notes": ["The gradients are for atoms at rest. Vzz is the tensor's principal value of largest size. A coupling is the size of eQVzz/h, for the isotope's tabulated quadrupole moment Q (Stone, IAEA, INDC(NDS)-0833, 2021). A site's number counts its element's sites in the structure's order.", "Spin–orbit coupling is left out, which can move the gradients at and beside Te. In our tests it moved some heavy elements' by next to nothing, and Bi's in Bi₂Se₃ by over half.", "The gradients are those of the magnetic state, whose order, uneven filling of the orbitals or slight distortion can give a site a gradient or an asymmetry that the structure's symmetry forbids. Where it makes a site's atoms differ, the largest is given. An NQR line leaves out the hyperfine field of that order, which would split it.", "The remaining notes are on the crystal's structure and ground state.", "r²SCAN can give a metal moments that are too large, or that the real one lacks, and can choose the wrong order."], "structure": {"cell": {"a": 5.206, "b": 3.783, "c": 6.19, "beta": 90.5}, "sites": [["Fe", "1a", 0, 0, 0], ["Fe", "1b", 0.4781, 0.5, 0.4842], ["As", "1a", 0.2081, 0, 0.3459], ["Te", "1a", 0.7947, 0, 0.6218], ["Te", "1b", 0.2741, 0.5, 0.8567], ["Te", "1b", 0.7192, 0.5, 0.1302]], "relaxed_in": "r²SCAN", "starting_structure": "a calculated one from the Open Quantum Materials Database"}, "values": {"sites": {"Fe1": {"Vzz_1e21_V_per_m2": -2.18, "asymmetry": 0.35}, "Fe2": {"Vzz_1e21_V_per_m2": -10.8, "asymmetry": 0.09}, "As": {"Vzz_1e21_V_per_m2": 21.6, "asymmetry": 0.23, "Vzz_axis": "at 81° to its shortest bond (to Fe)", "isotope": "75As", "quadrupole_coupling_size_MHz": 162, "highest_NQR_line_MHz": 81.8}, "Te1": {"Vzz_1e21_V_per_m2": 17.6, "asymmetry": 0.28}, "Te2": {"Vzz_1e21_V_per_m2": 34.5, "asymmetry": 0.22}, "Te3": {"Vzz_1e21_V_per_m2": 35.1, "asymmetry": 0.29}}}, "ground_state": {"method": "r²SCAN", "program": "dft", "energy_above_hull_meV_per_atom": 67, "magnetic_order": "ferrimagnetic"}, "notes_on_the_results": {"notes": ["By Löwdin's projections, As's p orbital along the axis of Vzz holds 1.00 electrons, and the two across it 1.30 each on average. These counts move charge from anions to cations, so they compare only between sites with like neighbours, and to about 0.03 electron. In our tests such counts followed large changes of a gradient, but not always those of about 10%.", "At Fe1, Fe2, Te1, Te2 and Te3, a coarser mesh of k-points may change the gradient by up to a quarter, or by 0.04 × 10²¹ V/m² where it is small."]}, "run_times": {"this_property": ["r²SCAN single point with electric field gradients, 2 runs (6 atoms, spin-polarised): 2.4 min (1,512 k-points) and 5.9 min (3,276 k-points) on 16 vCPUs (AMD EPYC).", "r²SCAN single point (6 atoms, 704 k-points, spin-polarised): 68 s on 16 vCPUs (AMD EPYC).", "Together these used 2.5 vCPU-hours."]}}